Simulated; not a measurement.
{"formula": "Sc6ON2", "space_group": "C2/m", "property": "Bader charges", "method": {"name": "r²SCAN, with Bader's analysis of the density", "program": "our DFT code", "known_error": "In our tests on over 100 crystals, our DFT code's and VASP's mean charges of an element differed by 0.01 e in the median, and by about 0.3 e at most, in perchlorates, where our DFT code's match a calculation with all the electrons."}, "notes": ["A Bader charge is not an oxidation state: in a salt it's usually smaller, and in an alloy it also counts how the atoms share the space.", "Our own script averages the atoms' charges, and gives any maximum of the density on a bond between two like atoms of a non-metal or metalloid to those atoms.", "Electrons between the atoms, as in an electride, count as an atom's unless the density has a maximum there."], "caution": "Some of these results are doubtful; see the notes after them.", "values": {"mean_charges_e": {"Sc": null, "O": -1.6, "N": -2.11}, "mean_basin_volumes_Å3": {"Sc": 14.2, "O": 12.7, "N": 15.3}, "electrons_outside_the_atoms_per_formula_unit": null}, "structure": {"cell": {"a": 14.039, "b": 3.216, "c": 6.475, "beta": 103.8}, "sites": [["Sc", "4i", 0.1636, 0, 0.0952], ["Sc", "4i", 0.1702, 0, 0.5712], ["Sc", "4i", 0.4956, 0, 0.7568], ["O", "2a", 0, 0, 0], ["N", "4i", 0.3341, 0, 0.6685]], "relaxed_in": "r²SCAN", "starting_structure": "a calculated one from the Alexandria database"}, "ground_state": {"method": "r²SCAN", "program": "our DFT code", "energy_above_hull_meV_per_atom": 95, "magnetic_order": "antiferromagnetic"}, "notes_on_the_results": {"notes": ["The density has maxima away from the nuclei, whose 1.51 electrons per formula unit belong to no atom.", "Some are so faint that a small change of the density could remove them. Sc has +1.22 e with them and about +0.97 without, so its charge is not settled.", "The basins leave out 9% of the cell, where the density is under 0.001 electrons per bohr³ or belongs to no atom.", "The remaining notes are on the crystal's structure and ground state.", "Only some starts reach its moments, and DFT often gives such a metal moments that the real one lacks, so this one's may not be real."]}, "run_times": {"this_property": ["Our DFT code, r²SCAN single point with Bader charges (9 atoms, 600 k-points, spin-polarised): 2.0 min on 16 vCPUs (AMD EPYC)."]}}